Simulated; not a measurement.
{"material": "amorphous SiO₂/largely crystalline HfO₂ with an oxide layer of 50% Ce and 50% In", "family": "dipole layers between amorphous silica and largely crystalline hafnia", "design": {"dopant": "Ce", "codopant": "In", "share": 50}, "added_cations_1e14_per_cm2": {"Ce": 3.63, "In": 3.63}, "method": "Learned potentials made this structure. NEP89 quenched the two films, and PET-MAD relaxed them, and then, with every mass set to 25 u, melted the middle of the stack at 5000 K, held it at 3200 K for 4.5 ps, cooled it to 1400 K in 9 ps and then to 100 K, and relaxed it. r²SCAN at 500 eV (PAW, Γ point, dipole correction) then relaxed it for up to 12 steps, towards 0.12 eV/Å. Atoms tagged 0 stayed where the potentials put them, and those tagged 2 moved as one body. The undoped stacks' and crystalline oxides' values were calculated beforehand in the DFT code, with the same PAW files. A threshold shift is the vacuum step of a blank, which is the same stack with a layer of HfO₂, less this stack's.", "check_against_measurements": "This method missed its check: for six elements, differences between mean shifts were 0.32 V off, where 0.25 was allowed and predicting no change gives 0.44. That supports a large change's direction, and not its size. The other quantities are unchecked. No measured shift was compared for Ce. No measured shift was compared for In.", "limits": "There is no silicon channel, gate metal or fixed charge, and the layer was put at the interface by hand. The potentials have no explicit long-range electrostatics. PET-MAD's energies favour large dipoles more than r²SCAN's do, so it probably exaggerates differences between layers. The slab's free faces can set its gap. The melt's height is fixed by an assumed volume for each oxide, which the added thickness mostly repeats.", "note": "This is one small glass. Its step scatters from glass to glass by 0.6 to 1.2 V, depending on the layer, so only the mean of many is a prediction. A state's shares are as the DFT code divides it among the atoms, and another division would give other shares.", "zero_of_the_shifts": "The blank only adds HfO₂ to HfO₂, which should shift nothing, yet its vacuum step lies 0.26 ± 0.05 V from that of the stack with no layer, for an unknown cause. So the zero of these shifts is unsure by about that much, and those from the blank were mostly more negative than the measured ones.", "threshold_shift_of_all_cells_V": {"mean": -0.339, "standard_error": 0.061, "cells": 121, "mean_from_the_stack_with_no_layer": -0.083}, "r2SCAN": {"vacuum_step_hafnia_less_silica_eV": -0.312, "slab_gap_eV": 0.974, "highest_filled_state_shares": {"O": 0.95, "Si": 0.0, "Hf": 0.05, "Ce": 0.0, "In": 0.0}, "lowest_empty_state_shares": {"O": 0.04, "Si": 0.0, "Hf": 0.0, "Ce": 0.96, "In": 0.0}, "threshold_shift_V": -1.306, "largest_force_left_eV_per_angstrom": 0.082, "dopants": {"Ce": {"effective_coordination_number": 3.55, "oxygen_bond_angstrom": 2.102, "share_of_its_oxygens_on_Si": 0.6, "share_of_its_oxygens_on_Hf": 0.27}, "In": {"effective_coordination_number": 5.27, "oxygen_bond_angstrom": 2.169, "share_of_its_oxygens_on_Si": 0.68, "share_of_its_oxygens_on_Hf": 0.32}}, "Si_O_Si_bridges": 39, "oxygens_on_one_Si": 18, "O_O_bonds": 0}, "structure_from_the_learned_potentials": {"cell_angstrom": [10.5, 10.5, 29.0], "elements": "O O O O O O Si Si O Si Si O Si Si O O O Si O O O O O Si O Si O O O O O O Si O O Si Si Si O Si O O O O Si O O O Si O O Si Si Si O Si O O O Si O Si O O O Si O O O Si O O O Hf O Hf O O Hf O O O O O Hf Hf O O O O O O Hf O Hf O O O O Hf O O O O O O Hf Hf Hf Hf O O Hf O O O Hf Hf O O O Hf O O O Hf Hf Hf O Hf O O O Hf Hf O O Hf O O O O O Hf Ce O O Ce In O O O O In Ce O O In O O Ce O O O In O", "tags": "0100101101011100000011111000011001011101100101010000111000100011111111112112211222121222121121121111222111121211222221222121222221211211121121111111111111111111111111", "positions_angstrom": [[6.141, 8.973, 7.342], [7.469, 4.144, 16.221], [9.391, 1.949, 9.102], [10.166, 5.298, 6.296], [0.721, 7.736, 10.004], [6.963, 2.756, 8.455], [8.336, 3.215, 9.26], [0.873, 10.279, 13.033], [1.742, 6.793, 5.524], [4.507, 8.488, 10.385], [8.683, 5.002, 6.902], [8.592, 0.52, 11.238], [10.477, 6.56, 14.167], [3.383, 8.53, 13.234], [5.403, 3.307, 6.497], [3.148, 7.397, 7.701], [1.824, 9.548, 8.025], [3.17, 6.574, 6.296], [3.683, 3.306, 8.475], [4.172, 9.455, 9.092], [5.24, 0.879, 15.562], [2.621, 1.029, 15.296], [8.711, 7.853, 10.921], [4.039, 2.961, 10.047], [4.245, 6.913, 10.184], [0.199, 6.823, 6.047], [8.494, 9.266, 6.618], [4.538, 7.1, 5.568], [6.724, 8.22, 5.047], [4.94, 1.649, 10.269], [3.647, 7.008, 13.516], [7.877, 6.436, 6.681], [0.592, 8.653, 8.612], [2.7, 2.899, 10.935], [10.077, 9.801, 9.096], [9.001, 0.429, 9.673], [10.292, 7.876, 11.354], [6.815, 0.263, 15.4], [7.638, 0.006, 8.856], [7.211, 7.479, 11.381], [6.978, 9.554, 16.453], [3.407, 5.007, 6.548], [8.854, 4.558, 8.476], [0.041, 6.717, 12.516], [5.357, 8.448, 5.985], [7.165, 6.959, 12.892], [4.016, 9.436, 6.327], [4.05, 1.691, 12.876], [8.147, 7.855, 5.836], [7.968, 3.675, 6.217], [6.979, 1.038, 6.509], [7.304, 10.127, 7.33], [2.604, 2.339, 12.483], [5.269, 5.686, 9.929], [8.713, 8.147, 18.196], [4.506, 4.257, 7.464], [0.11, 7.644, 7.448], [5.345, 5.358, 8.377], [6.083, 8.655, 10.928], [3.329, 9.028, 7.776], [9.567, 7.525, 5.068], [6.842, 2.643, 6.845], [8.01, 3.638, 10.785], [7.754, 1.539, 15.443], [3.624, 9.012, 11.657], [3.844, 10.489, 15.352], [4.893, 4.296, 10.69], [1.898, 9.128, 13.742], [6.702, 6.151, 10.529], [8.866, 4.055, 15.342], [0.128, 9.329, 11.972], [1.639, 1.008, 12.336], [10.477, 3.65, 23.951], [3.529, 9.336, 18.583], [1.658, 8.03, 18.049], [10.476, 10.341, 22.426], [5.226, 9.222, 22.138], [6.341, 6.704, 15.822], [5.227, 6.75, 19.812], [5.225, 6.5, 21.939], [5.226, 3.971, 22.129], [6.974, 3.651, 23.948], [7.027, 5.353, 20.24], [8.726, 9.226, 22.133], [5.239, 1.522, 19.757], [6.976, 5.089, 22.419], [10.478, 6.457, 23.891], [10.474, 1.207, 23.903], [6.948, 0.125, 20.272], [1.725, 9.221, 22.134], [0.004, 5.328, 20.246], [1.744, 5.245, 18.268], [1.725, 7.748, 23.523], [5.188, 0.133, 18.345], [3.564, 4.202, 18.315], [8.727, 3.976, 22.137], [3.388, 7.874, 19.996], [5.232, 8.163, 18.336], [5.352, 4.278, 13.923], [6.967, 9.342, 18.602], [5.234, 1.25, 21.942], [8.726, 6.503, 21.936], [3.473, 8.897, 23.953], [7.007, 7.873, 20.065], [3.47, 5.354, 20.213], [1.5, 2.679, 17.968], [7.088, 4.13, 18.533], [1.726, 2.502, 23.528], [8.744, 6.76, 19.787], [5.225, 7.75, 23.526], [8.743, 2.886, 18.351], [8.662, 3.4, 13.841], [10.478, 5.087, 22.42], [3.476, 6.454, 23.895], [1.73, 6.498, 21.937], [10.474, 8.898, 23.95], [3.476, 10.335, 22.425], [10.387, 9.374, 18.626], [6.975, 6.457, 23.894], [6.976, 8.899, 23.952], [8.727, 1.256, 21.942], [1.745, 1.51, 19.819], [1.728, 3.969, 22.133], [8.733, 0.153, 18.42], [3.477, 3.648, 23.95], [3.477, 5.087, 22.42], [8.725, 7.753, 23.521], [5.227, 2.503, 23.524], [3.478, 1.206, 23.894], [8.715, 1.534, 19.859], [1.722, 1.249, 21.945], [0.012, 7.858, 20.02], [5.266, 5.35, 18.352], [6.976, 10.341, 22.427], [10.446, 4.062, 18.536], [10.494, 0.12, 20.292], [3.482, 0.132, 20.287], [8.726, 2.503, 23.528], [8.805, 5.397, 18.293], [0.039, 2.659, 20.058], [6.98, 1.208, 23.902], [10.356, 0.491, 14.073], [3.493, 2.658, 19.691], [1.72, 6.662, 19.763], [7.644, 7.722, 15.122], [1.414, 6.293, 14.91], [10.146, 3.538, 16.199], [5.575, 0.566, 12.012], [3.239, 5.08, 14.378], [5.441, 2.873, 17.918], [6.72, 2.109, 12.688], [7.086, 10.079, 13.909], [10.015, 7.981, 14.815], [5.588, 3.205, 15.78], [6.936, 4.304, 12.512], [2.176, 3.526, 13.472], [3.727, 4.183, 16.226], [1.412, 8.265, 15.958], [9.243, 5.616, 14.75], [6.919, 2.672, 20.017], [0.742, 1.409, 16.301], [4.331, 9.637, 14.002], [3.38, 9.312, 16.388], [0.18, 9.881, 16.578], [8.578, 1.268, 13.314], [1.753, 0.13, 18.37]]}, "structure_after_r2SCAN": {"cell_angstrom": [10.5, 10.5, 29.0], "elements": "O O O O O O Si Si O Si Si O Si Si O O O Si O O O O O Si O Si O O O O O O Si O O Si Si Si O Si O O O O Si O O O Si O O Si Si Si O Si O O O Si O Si O O O Si O O O Si O O O Hf O Hf O O Hf O O O O O Hf Hf O O O O O O Hf O Hf O O O O Hf O O O O O O Hf Hf Hf Hf O O Hf O O O Hf Hf O O O Hf O O O Hf Hf Hf O Hf O O O Hf Hf O O Hf O O O O O Hf Ce O O Ce In O O O O In Ce O O In O O Ce O O O In O", "tags": "0100101101011100000011111000011001011101100101010000111000100011111111112112211222121222121121121111222111121211222221222121222221211211121121111111111111111111111111", "positions_angstrom": [[6.141, 8.973, 7.342], [7.556, 4.176, 15.924], [9.391, 1.949, 9.102], [10.166, 5.298, 6.296], [0.772, 7.724, 9.961], [6.963, 2.756, 8.455], [8.344, 3.211, 9.244], [0.984, 10.3, 12.92], [1.742, 6.793, 5.524], [4.56, 8.497, 10.356], [8.683, 5.002, 6.902], [8.584, 0.531, 11.202], [10.549, 6.604, 14.045], [3.497, 8.587, 13.143], [5.403, 3.307, 6.497], [3.148, 7.397, 7.701], [1.824, 9.548, 8.025], [3.17, 6.574, 6.296], [3.683, 3.306, 8.475], [4.172, 9.455, 9.092], [5.438, 0.985, 15.342], [2.81, 1.13, 15.097], [8.76, 7.892, 10.843], [4.091, 2.97, 10.028], [4.295, 6.921, 10.182], [0.199, 6.823, 6.047], [8.494, 9.266, 6.618], [4.538, 7.1, 5.568], [6.724, 8.22, 5.047], [5.011, 1.667, 10.212], [3.74, 7.063, 13.41], [7.877, 6.436, 6.681], [0.592, 8.653, 8.612], [2.741, 2.924, 10.884], [10.077, 9.801, 9.096], [9.01, 0.431, 9.647], [10.338, 7.892, 11.292], [7.004, 0.323, 15.206], [7.638, 0.006, 8.856], [7.273, 7.492, 11.321], [7.09, 9.614, 16.254], [3.407, 5.007, 6.548], [8.854, 4.558, 8.476], [0.097, 6.713, 12.4], [5.357, 8.448, 5.985], [7.274, 6.954, 12.821], [4.016, 9.436, 6.327], [4.157, 1.75, 12.782], [8.147, 7.855, 5.836], [7.968, 3.675, 6.217], [6.979, 1.038, 6.509], [7.304, 10.127, 7.33], [2.684, 2.342, 12.417], [5.307, 5.689, 9.925], [8.855, 8.274, 17.917], [4.506, 4.257, 7.464], [0.11, 7.644, 7.448], [5.345, 5.358, 8.377], [6.138, 8.655, 10.882], [3.329, 9.028, 7.776], [9.567, 7.525, 5.068], [6.842, 2.643, 6.845], [8.034, 3.621, 10.765], [8.044, 1.517, 15.279], [3.665, 9.062, 11.576], [4.027, 10.591, 15.174], [4.94, 4.302, 10.678], [2.012, 9.174, 13.658], [6.758, 6.156, 10.482], [8.998, 4.089, 15.142], [0.191, 9.345, 11.902], [1.787, 0.977, 12.191], [10.637, 3.817, 23.68], [3.692, 9.483, 18.354], [1.797, 8.163, 17.822], [10.635, 10.507, 22.154], [5.386, 9.389, 21.867], [6.296, 6.741, 15.592], [5.38, 6.894, 19.555], [5.385, 6.667, 21.668], [5.386, 4.137, 21.858], [7.133, 3.818, 23.677], [7.195, 5.511, 19.962], [8.885, 9.392, 21.862], [5.391, 1.673, 19.506], [7.135, 5.256, 22.148], [10.638, 6.623, 23.62], [10.633, 1.374, 23.631], [7.107, 0.298, 20.008], [1.884, 9.387, 21.863], [0.13, 5.491, 19.96], [1.884, 5.389, 18.019], [1.884, 7.915, 23.252], [5.345, 0.275, 18.094], [3.691, 4.35, 18.113], [8.886, 4.142, 21.866], [3.537, 8.025, 19.747], [5.392, 8.3, 18.097], [5.356, 4.352, 13.738], [7.116, 9.49, 18.385], [5.393, 1.416, 21.67], [8.885, 6.67, 21.665], [3.632, 9.063, 23.682], [7.17, 8.027, 19.82], [3.618, 5.514, 19.946], [1.646, 2.813, 17.715], [7.225, 4.26, 18.29], [1.885, 2.668, 23.256], [8.89, 6.893, 19.516], [5.385, 7.916, 23.254], [8.884, 3.033, 18.102], [8.872, 3.456, 13.63], [10.638, 5.254, 22.148], [3.636, 6.621, 23.624], [1.89, 6.664, 21.666], [10.634, 9.065, 23.679], [3.635, 10.502, 22.154], [10.529, 9.515, 18.39], [7.135, 6.624, 23.623], [7.136, 9.066, 23.68], [8.886, 1.422, 21.671], [1.896, 1.656, 19.568], [1.887, 4.135, 21.862], [8.892, 0.291, 18.166], [3.637, 3.815, 23.679], [3.636, 5.253, 22.149], [8.884, 7.92, 23.25], [5.387, 2.67, 23.253], [3.638, 1.373, 23.623], [8.867, 1.687, 19.599], [1.881, 1.415, 21.673], [0.148, 8.017, 19.77], [5.412, 5.475, 18.108], [7.136, 10.508, 22.155], [10.586, 4.212, 18.279], [10.657, 0.284, 20.02], [3.634, 0.295, 20.017], [8.886, 2.669, 23.257], [8.935, 5.543, 17.978], [0.195, 2.821, 19.793], [7.14, 1.375, 23.631], [10.508, 0.579, 13.933], [3.638, 2.813, 19.455], [1.864, 6.818, 19.515], [7.747, 7.686, 15.124], [1.49, 6.332, 14.758], [10.282, 3.613, 15.996], [5.724, 0.63, 11.959], [3.267, 5.138, 14.215], [5.578, 2.991, 17.685], [6.785, 2.204, 12.721], [7.201, 10.148, 13.709], [10.099, 8.031, 14.666], [5.626, 3.273, 15.579], [7.035, 4.392, 12.489], [2.208, 3.515, 13.403], [3.797, 4.268, 16.03], [1.537, 8.352, 15.763], [9.321, 5.662, 14.61], [7.066, 2.834, 19.772], [0.917, 1.522, 16.094], [4.48, 9.702, 13.841], [3.554, 9.421, 16.197], [0.337, 9.989, 16.345], [8.722, 1.346, 13.181], [1.9, 0.28, 18.101]]}, "run_times": ["melt and quench of 2 cells with the learned potential PET-MAD, 64 runs (166 atoms): 2,064 to 6,425 s each on 4 vCPUs (AMD EPYC, Intel Xeon).", "r²SCAN relaxation, 127 runs (166 atoms): 439 to 4,465 s each on 16 vCPUs (AMD EPYC, Intel Xeon).", "HSE06 single point, 4 runs (166 atoms): 802 to 1,595 s each on 16 vCPUs (AMD EPYC, Intel Xeon).", "r²SCAN relaxation, with no result as it passed its time limit: 21,604 s on 16 vCPUs (AMD EPYC)."]}